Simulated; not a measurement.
{"formula": "K2CrPu3O12", "space_group": "C2/m", "property": "magnetic ground state among collinear orders", "method": {"name": "r²SCAN", "program": "dft", "known_error": "On compounds of Ce, Yb and the actinides in our tests, it told rightly whether a magnet has a net moment or is an antiferromagnet in 29 of 41, and gave moments to 30 of 43 that have no magnetic order."}, "notes": ["The moments are spins alone, and a site's is that within a sphere whose radius is about 0.4 of its atom's shortest bond.", "A label such as Pu1 counts that element's sites, in the structure's order.", "The values with spin–orbit coupling rest on a further run, with no atom moved and the spins started along c. All the others leave it out. A small change in an actinide's spin doesn't show that the coupling matters little.", "A partly filled 5f shell has several states in r²SCAN, and a calculation can end in one that is up to 0.1 eV per atom above the lowest, with another gap and another ranking of the magnetic orders. An order of the 5f electrons can distort a crystal far more here than it really does: in our tests it strained a cubic one by 3.5%.", "The moments on plutonium are the spins alone, without the orbital moment, which opposes the spin and is usually as large or larger. The real moments on plutonium, and their order, may be quite different, or they may vanish.", "r²SCAN puts the filled 5f levels of plutonium too high and the empty ones too low, so the real gap may be much wider than r²SCAN's, as it was by 1.5 to 2 eV in our tests of three dioxides."], "caution": "Some of these results are doubtful; see the notes after them.", "values": {"magnetic_order": "ferromagnetic", "kind_of_order_is_decided_in_this_method": true, "net_moment_μB_per_formula_unit": 8.0, "magnetisation_T": 0.31, "site_moments_μB": {"Cr": 2.13, "Pu1": 1.42, "Pu2": 2.01, "O3": -0.14, "O1": -0.1, "O4": -0.1, "O2": -0.14}, "with_spin_orbit": {"sizes_of_spin_moments_μB": {"Cr": 2.13, "Pu": {"from": 1.31, "to": 1.85}}, "net_spin_moment_μB_per_formula_unit": 7.71}, "without_it_on_the_same_k_points": {"sizes_of_spin_moments_μB": {"Cr": 2.13, "Pu": {"from": 1.42, "to": 2.01}}, "net_spin_moment_μB_per_formula_unit": 8.0}}, "structure": {"cell": {"a": 12.27, "b": 7.757, "c": 7.378, "beta": 120.83}, "sites": [["K", "4i", 0.3232, 0, 0.5168], ["Cr", "2a", 0, 0, 0], ["Pu", "2c", 0, 0, 0.5], ["Pu", "4e", 0.25, 0.25, 0], ["O", "4i", 0.0554, 0, 0.2933], ["O", "4i", 0.325, 0, 0.0782], ["O", "8j", 0.1251, 0.1792, 0.0639], ["O", "8j", 0.1319, 0.1832, 0.6626]], "relaxed_in": "r²SCAN", "starting_structure": "a calculated one from the Alexandria database"}, "ground_state": {"method": "r²SCAN", "program": "dft", "energy_above_hull_meV_per_atom": 182}, "notes_on_the_results": {"notes": ["By their coarse meshes of k-points, the list's energies can be several meV off.", "The runs in the list of orders had another structure, spin state or filling of the orbitals than the ground state, so their energies don't measure the coupling of its spins.", "The crystal's relaxation began in space group R-3m with 18 atoms in the primitive cell, and didn't keep that symmetry.", "The pairs that O bridges at over 140° are Cr–O–Pu at 3.63 Å (142°) and 3.69 Å (145°).", "This is the lowest state found from 13 collinear starts. The list's distances and energies, per Cr or Pu atom, are from rougher runs with fewer k-points, on one structure from earlier in the search, far from the final one. With the two compared states relaxed and with the full k-points, the best other state lies 7.8 meV per Cr or Pu atom higher. The list leaves out further states, from +30 up. In the list, the states at 0 and +62 are metals.", "Parallel spins gain 68 meV per Cr or Pu atom by a distortion that changes the crystal's symmetry, to which an opposed order led, and the comparison allows for that. Much of that gain may come from another filling of the f orbitals, and not from the atoms' moves."]}}